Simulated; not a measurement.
{"material": "amorphous SiO₂/largely crystalline HfO₂ with an oxide layer of 75% Tc and 25% B", "family": "dipole layers between amorphous silica and largely crystalline hafnia", "design": {"dopant": "B", "codopant": "Tc", "share": 75}, "added_cations_1e14_per_cm2": {"B": 1.81, "Tc": 5.44}, "method": "Learned potentials made this structure. NEP89 quenched the two films, and PET-MAD relaxed them, and then, with every mass set to 25 u, melted the middle of the stack at 5000 K, held it at 3200 K for 4.5 ps, cooled it to 1400 K in 9 ps and then to 100 K, and relaxed it. r²SCAN at 500 eV (PAW, Γ point, dipole correction) then relaxed it for up to 12 steps, towards 0.12 eV/Å. Atoms tagged 0 stayed where the potentials put them, and those tagged 2 moved as one body. The undoped stacks' and crystalline oxides' values were calculated beforehand in the DFT code, with the same PAW files. A threshold shift is the vacuum step of a blank, which is the same stack with a layer of HfO₂, less this stack's. In trials with Tc alone, no chain of bonds joined the silica to the hafnia in 8 of 11 cells. The shift of such a cell is that of two separate faces with the oxide between them, and not of a bonded gate stack.", "check_against_measurements": "This method missed its check: for six elements, differences between mean shifts were 0.32 V off, where 0.25 was allowed and predicting no change gives 0.44. That supports a large change's direction, and not its size. The other quantities are unchecked. No measured shift was compared for B. No measured shift was compared for Tc.", "limits": "There is no silicon channel, gate metal or fixed charge, and the layer was put at the interface by hand. The potentials have no explicit long-range electrostatics. PET-MAD's energies favour large dipoles more than r²SCAN's do, so it probably exaggerates differences between layers. The slab's free faces can set its gap. The melt's height is fixed by an assumed volume for each oxide, which the added thickness mostly repeats.", "note": "This is one small glass. Its step scatters from glass to glass by 0.6 to 1.2 V, depending on the layer, so only the mean of many is a prediction. A state's shares are as the DFT code divides it among the atoms, and another division would give other shares.", "zero_of_the_shifts": "The blank only adds HfO₂ to HfO₂, which should shift nothing, yet its vacuum step lies 0.26 ± 0.05 V from that of the stack with no layer, for an unknown cause. So the zero of these shifts is unsure by about that much, and those from the blank were mostly more negative than the measured ones.", "r2SCAN": {"vacuum_step_hafnia_less_silica_eV": -0.653, "slab_gap_eV": 0.768, "highest_filled_state_shares": {"O": 0.95, "Si": 0.0, "Hf": 0.05, "Tc": 0.0, "B": 0.0}, "lowest_empty_state_shares": {"O": 0.49, "Si": 0.0, "Hf": 0.02, "Tc": 0.5, "B": 0.0}, "threshold_shift_V": -0.966, "largest_force_left_eV_per_angstrom": 0.299, "dopants": {"B": {"effective_coordination_number": 2.72, "oxygen_bond_angstrom": 1.356, "share_of_its_oxygens_on_Si": 0.5, "share_of_its_oxygens_on_Hf": 0.33}, "Tc": {"effective_coordination_number": 4.13, "oxygen_bond_angstrom": 1.748, "share_of_its_oxygens_on_Si": 0.12, "share_of_its_oxygens_on_Hf": 0.46}}, "Si_O_Si_bridges": 45, "oxygens_on_one_Si": 6, "O_O_bonds": 0}, "structure_from_the_learned_potentials": {"cell_angstrom": [10.5, 10.5, 32.0], "elements": "O O O O O O Si Si O Si Si O Si Si O O O Si O O O O O Si O Si O O O O O O Si O O Si Si Si O Si O O O O Si O O O Si O O Si Si Si O Si O O O Si O Si O O O Si O O O Si O O O Hf O Hf O O Hf O O O O O Hf Hf O O O O O O Hf O Hf O O O O Hf O O O O O O Hf Hf Hf Hf O O Hf O O O Hf Hf O O O Hf O O O Hf Hf Hf O Hf O O O Hf Hf O O Hf O O O O O Hf Tc O B O Tc O B O O O O Tc O O O O O O Tc O O O Tc O Tc O O O O O O O", "tags": "01001011010111000000111110000110010111011001010100001110001000111111111121122112221212221211211211112221111212112222212221212222212112111211211111111111111111111111111111111111", "positions_angstrom": [[6.141, 8.973, 7.636], [8.501, 3.239, 13.538], [9.391, 1.949, 9.396], [10.166, 5.298, 6.59], [0.973, 7.609, 10.109], [6.963, 2.756, 8.749], [8.302, 3.222, 9.547], [0.854, 8.996, 13.724], [1.742, 6.793, 5.818], [4.715, 9.009, 10.846], [8.683, 5.002, 7.196], [8.675, 0.073, 11.399], [7.314, 3.814, 12.604], [3.409, 10.214, 13.441], [5.403, 3.307, 6.791], [3.148, 7.397, 7.995], [1.824, 9.548, 8.319], [3.17, 6.574, 6.59], [3.683, 3.306, 8.769], [4.172, 9.455, 9.386], [6.13, 9.698, 11.315], [5.844, 3.216, 13.021], [9.476, 6.258, 11.288], [3.581, 3.539, 10.357], [4.756, 7.39, 10.679], [0.199, 6.823, 6.34], [8.494, 9.266, 6.912], [4.538, 7.1, 5.862], [6.724, 8.22, 5.341], [4.194, 2.298, 11.194], [0.324, 3.475, 12.869], [7.877, 6.436, 6.975], [0.592, 8.653, 8.906], [2.017, 3.716, 10.762], [10.077, 9.801, 9.39], [9.024, 0.401, 9.85], [0.456, 6.918, 11.492], [7.537, 9.625, 12.11], [7.638, 0.006, 9.15], [7.925, 6.508, 11.69], [1.686, 7.181, 16.922], [3.407, 5.007, 6.842], [8.854, 4.558, 8.77], [1.413, 5.777, 12.164], [5.357, 8.448, 6.279], [8.092, 8.507, 16.693], [4.016, 9.436, 6.621], [4.08, 1.207, 13.541], [8.147, 7.855, 6.13], [7.968, 3.675, 6.511], [6.979, 1.038, 6.803], [7.304, 10.127, 7.624], [4.312, 2.627, 12.795], [5.369, 5.981, 10.174], [7.662, 10.284, 13.616], [4.506, 4.257, 7.757], [0.11, 7.644, 7.742], [5.345, 5.358, 8.671], [7.84, 8.036, 12.224], [3.329, 9.028, 8.07], [9.567, 7.525, 5.362], [6.842, 2.643, 7.139], [9.937, 1.435, 13.7], [10.034, 9.495, 14.532], [3.723, 9.459, 12.025], [9.052, 0.252, 14.328], [4.463, 4.834, 10.898], [1.771, 10.294, 13.404], [6.961, 6.202, 10.42], [1.685, 4.162, 12.302], [0.3, 8.199, 12.454], [3.044, 3.669, 13.126], [10.32, 3.55, 26.657], [3.466, 9.054, 20.987], [10.104, 7.82, 22.521], [10.318, 10.241, 25.132], [5.068, 9.123, 24.844], [6.816, 5.133, 22.756], [6.833, 9.015, 21.537], [5.068, 6.401, 24.645], [5.069, 3.871, 24.835], [6.816, 3.552, 26.655], [4.594, 4.343, 15.726], [8.568, 9.126, 24.839], [5.182, 1.164, 22.485], [6.818, 4.99, 25.125], [10.321, 6.357, 26.597], [10.316, 1.108, 26.609], [5.243, 10.292, 21.002], [1.567, 9.121, 24.84], [10.375, 5.433, 23.071], [2.045, 2.77, 22.388], [1.567, 7.649, 26.229], [0.121, 7.566, 19.277], [3.532, 1.686, 19.227], [8.569, 3.876, 24.843], [6.732, 10.435, 23.012], [3.102, 7.868, 19.414], [0.47, 3.129, 15.991], [10.054, 8.722, 20.676], [5.076, 1.15, 24.648], [8.568, 6.403, 24.642], [3.315, 8.797, 26.659], [1.469, 8.809, 21.449], [3.415, 5.558, 18.311], [9.31, 2.622, 22.693], [5.005, 6.467, 22.501], [1.568, 2.402, 26.234], [8.6, 6.434, 22.533], [5.068, 7.65, 26.232], [5.286, 7.792, 20.894], [1.704, 5.763, 20.889], [10.32, 4.988, 25.126], [3.319, 6.354, 26.601], [1.573, 6.398, 24.643], [10.316, 8.798, 26.656], [3.318, 10.235, 25.131], [1.646, 6.336, 18.867], [6.818, 6.358, 26.6], [6.819, 8.799, 26.658], [8.569, 1.156, 24.648], [2.996, 4.092, 21.222], [1.57, 3.869, 24.839], [6.797, 7.646, 22.958], [3.32, 3.548, 26.656], [3.319, 4.987, 25.126], [8.567, 7.653, 26.227], [5.07, 2.404, 26.23], [3.321, 1.106, 26.6], [1.703, 0.913, 22.351], [1.564, 1.149, 24.651], [2.225, 3.221, 19.582], [2.604, 0.398, 20.484], [6.818, 10.241, 25.133], [4.799, 6.736, 19.043], [3.347, 5.182, 23.021], [8.684, 0.664, 15.911], [8.569, 2.403, 26.234], [5.816, 8.522, 18.493], [3.433, 0.055, 22.962], [6.823, 1.108, 26.608], [8.14, 2.258, 20.541], [4.359, 2.44, 20.996], [1.438, 6.842, 22.593], [2.771, 8.31, 16.1], [6.82, 0.097, 18.002], [5.547, 9.796, 18.309], [10.339, 0.17, 22.885], [0.863, 3.002, 17.621], [6.098, 5.598, 17.793], [9.773, 2.754, 13.374], [6.571, 2.675, 22.554], [2.386, 9.688, 16.962], [3.837, 9.342, 14.723], [4.215, 7.565, 16.622], [8.33, 10.034, 17.284], [10.09, 2.141, 18.301], [6.37, 4.105, 20.053], [8.72, 4.846, 21.153], [8.272, 7.672, 20.834], [7.365, 5.436, 12.785], [2.274, 1.918, 17.512], [5.621, 4.076, 17.025], [9.515, 9.958, 18.494], [4.559, 5.455, 20.753], [7.81, 3.447, 11.073], [9.331, 1.293, 21.666], [0.248, 1.359, 20.688], [7.352, 3.733, 21.322], [0.65, 4.704, 18.122], [8.508, 10.213, 21.003], [1.718, 7.924, 14.562], [4.923, 2.894, 18.116], [7.02, 3.382, 16.408], [4.491, 0.075, 18.38], [3.386, 7.736, 22.598]]}, "structure_after_r2SCAN": {"cell_angstrom": [10.5, 10.5, 32.0], "elements": "O O O O O O Si Si O Si Si O Si Si O O O Si O O O O O Si O Si O O O O O O Si O O Si Si Si O Si O O O O Si O O O Si O O Si Si Si O Si O O O Si O Si O O O Si O O O Si O O O Hf O Hf O O Hf O O O O O Hf Hf O O O O O O Hf O Hf O O O O Hf O O O O O O Hf Hf Hf Hf O O Hf O O O Hf Hf O O O Hf O O O Hf Hf Hf O Hf O O O Hf Hf O O Hf O O O O O Hf Tc O B O Tc O B O O O O Tc O O O O O O Tc O O O Tc O Tc O O O O O O O", "tags": "01001011010111000000111110000110010111011001010100001110001000111111111121122112221212221211211211112221111212112222212221212222212112111211211111111111111111111111111111111111", "positions_angstrom": [[6.141, 8.973, 7.636], [8.514, 3.206, 13.531], [9.391, 1.949, 9.396], [10.166, 5.298, 6.59], [0.975, 7.636, 10.134], [6.963, 2.756, 8.749], [8.304, 3.219, 9.543], [0.883, 8.978, 13.804], [1.742, 6.793, 5.818], [4.727, 9.006, 10.848], [8.683, 5.002, 7.196], [8.684, 0.078, 11.398], [7.339, 3.811, 12.603], [3.427, 10.217, 13.454], [5.403, 3.307, 6.791], [3.148, 7.397, 7.995], [1.824, 9.548, 8.319], [3.17, 6.574, 6.59], [3.683, 3.306, 8.769], [4.172, 9.455, 9.386], [6.145, 9.695, 11.308], [5.864, 3.224, 13.02], [9.497, 6.268, 11.289], [3.588, 3.529, 10.357], [4.772, 7.391, 10.669], [0.199, 6.823, 6.34], [8.494, 9.266, 6.912], [4.538, 7.1, 5.862], [6.724, 8.22, 5.341], [4.233, 2.298, 11.184], [0.342, 3.461, 12.879], [7.877, 6.436, 6.975], [0.592, 8.653, 8.906], [2.024, 3.663, 10.774], [10.077, 9.801, 9.39], [9.026, 0.402, 9.847], [0.481, 6.911, 11.512], [7.55, 9.624, 12.105], [7.638, 0.006, 9.15], [7.947, 6.504, 11.695], [1.544, 7.757, 17.157], [3.407, 5.007, 6.842], [8.854, 4.558, 8.77], [1.44, 5.749, 12.144], [5.357, 8.448, 6.279], [7.888, 8.843, 17.199], [4.016, 9.436, 6.621], [4.11, 1.202, 13.524], [8.147, 7.855, 6.13], [7.968, 3.675, 6.511], [6.979, 1.038, 6.803], [7.304, 10.127, 7.624], [4.34, 2.623, 12.784], [5.372, 5.974, 10.177], [7.677, 10.281, 13.615], [4.506, 4.257, 7.757], [0.11, 7.644, 7.742], [5.345, 5.358, 8.671], [7.86, 8.037, 12.216], [3.329, 9.028, 8.07], [9.567, 7.525, 5.362], [6.842, 2.643, 7.139], [9.969, 1.43, 13.748], [10.034, 9.493, 14.566], [3.763, 9.429, 12.065], [9.06, 0.244, 14.343], [4.448, 4.838, 10.894], [1.791, 10.273, 13.421], [6.964, 6.179, 10.442], [1.703, 4.138, 12.306], [0.367, 8.134, 12.548], [3.07, 3.652, 13.124], [9.826, 4.151, 26.921], [2.941, 9.649, 21.301], [9.61, 8.42, 22.741], [9.824, 10.841, 25.396], [4.575, 9.723, 25.108], [6.333, 5.744, 23.088], [6.335, 9.619, 21.686], [4.574, 7.001, 24.909], [4.575, 4.472, 25.099], [6.323, 4.152, 26.918], [4.417, 5.127, 16.086], [8.074, 9.726, 25.103], [4.694, 1.744, 22.772], [6.324, 5.59, 25.389], [9.827, 6.957, 26.861], [9.822, 1.708, 26.872], [4.696, 10.923, 21.244], [1.074, 9.722, 25.104], [9.878, 6.026, 23.309], [1.478, 3.417, 22.555], [1.074, 8.249, 26.493], [-0.343, 8.136, 19.398], [3.221, 2.168, 19.519], [8.076, 4.476, 25.107], [6.292, 11.048, 23.196], [2.682, 8.524, 19.678], [0.856, 3.931, 16.36], [9.578, 9.233, 20.827], [4.582, 1.75, 24.912], [8.075, 7.004, 24.906], [2.822, 9.397, 26.923], [0.936, 9.427, 21.674], [3.062, 6.188, 18.637], [8.646, 3.281, 22.793], [4.514, 7.089, 22.803], [1.075, 3.002, 26.497], [8.102, 7.053, 22.798], [4.574, 8.25, 26.496], [4.736, 8.414, 21.231], [1.301, 6.388, 21.124], [9.827, 5.588, 25.39], [2.825, 6.955, 26.865], [1.079, 6.999, 24.907], [9.823, 9.399, 26.92], [2.824, 10.836, 25.395], [1.248, 6.948, 19.089], [6.324, 6.958, 26.864], [6.325, 9.4, 26.921], [8.076, 1.756, 24.912], [2.566, 4.718, 21.453], [1.076, 4.469, 25.103], [6.326, 8.277, 23.159], [2.826, 4.149, 26.92], [2.826, 5.587, 25.39], [8.074, 8.254, 26.491], [4.576, 3.004, 26.494], [2.827, 1.707, 26.864], [1.226, 1.57, 22.595], [1.071, 1.749, 24.914], [1.922, 3.835, 19.719], [2.102, 1.021, 20.772], [6.325, 10.842, 25.396], [4.411, 7.406, 19.355], [2.879, 5.745, 23.264], [8.622, 0.734, 15.895], [8.075, 3.003, 26.498], [5.682, 9.248, 19.106], [2.923, 0.679, 23.236], [6.329, 1.709, 26.872], [7.337, 2.557, 20.928], [3.869, 3.029, 21.356], [0.921, 7.417, 22.853], [2.722, 8.725, 16.268], [6.611, 0.627, 17.977], [5.369, 10.44, 18.613], [9.767, 0.862, 23.11], [0.686, 3.59, 17.997], [5.817, 6.176, 18.329], [9.793, 2.737, 13.375], [6.0, 3.342, 23.063], [2.281, 10.234, 16.791], [3.862, 9.412, 14.792], [4.106, 8.161, 17.138], [8.151, 10.457, 17.451], [9.713, 2.801, 18.214], [5.826, 4.519, 20.538], [8.108, 5.431, 21.426], [7.792, 8.23, 21.055], [7.417, 5.428, 12.798], [1.84, 2.167, 18.033], [5.328, 4.726, 17.433], [9.282, 10.57, 18.705], [4.193, 6.041, 21.038], [7.824, 3.446, 11.072], [8.816, 1.845, 21.857], [-0.325, 2.104, 20.87], [6.867, 4.238, 21.786], [0.255, 5.271, 18.548], [8.097, 10.763, 21.119], [1.755, 8.015, 14.751], [4.496, 3.535, 18.411], [6.732, 3.999, 16.876], [4.311, 0.713, 18.573], [2.853, 8.319, 22.9]]}, "run_times": ["melt and quench of 2 cells with the learned potential PET-MAD, 64 runs (176 atoms): 3,810 to 7,221 s each on 4 vCPUs (AMD EPYC).", "r²SCAN relaxation, 127 runs (176 atoms): 197 to 989 s each on 16 vCPUs (AMD EPYC, Intel Xeon).", "HSE06 single point, 3 runs (176 atoms): 1,290 to 1,454 s each on 16 vCPUs (AMD EPYC, Intel Xeon)."]}